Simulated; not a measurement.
{"formula": "Cs2NaDyCl6", "space_group": "Fm-3m", "property": "band gap", "method": {"name": "HSE06, without phonons or spin–orbit coupling", "program": "our DFT code"}, "notes": ["Real 4f levels can lie within the gap, and absorb light below it.", "The remaining notes are on the crystal's structure and ground state.", "Dy is calculated as trivalent, with its 4f electrons held in the core, so their moment and levels are left out. Its PAW file is pslibrary's, regenerated with an added f projector that was set by agreement with VASP."], "values": {"band_gap_eV": 6.6, "gap_type": "direct", "valence_top_at": "Γ", "conduction_bottom_at": "Γ", "least_direct_gap_eV": 6.6}, "structure": {"cell": {"a": 10.633}, "sites": [["Cs", "8c", 0.25, 0.25, 0.25], ["Na", "4a", 0, 0, 0], ["Dy", "4b", 0.5, 0.5, 0.5], ["Cl", "24e", 0.2541, 0, 0]], "relaxed_in": "r²SCAN+rVV10", "starting_structure": "a calculated one from the Alexandria database"}, "ground_state": {"method": "r²SCAN+rVV10", "program": "our DFT code", "energy_above_hull_meV_per_atom": 0, "band_gap_eV": 5.71, "magnetic_order_without_4f_moments": "none"}, "notes_on_the_results": {"on_the_method": {"known_error": "In our tests on 19 halides to which it gave over 6 eV, HSE06 was 2 eV narrower than the measured gap on average."}}, "run_times": {"this_property": ["Our DFT code, HSE06 single point with band energies (10 atoms, 16 k-points, bands at 2 k-points): 25 s on 16 vCPUs (Intel Xeon)."]}}